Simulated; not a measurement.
{"formula": "Ag3VSe4", "space_group": "P-43m", "property": "second-order optical susceptibility", "method": {"name": "r²SCAN perturbation theory to third order, for the electrons at low frequency with the ions held, on the structure from r²SCAN+rVV10", "program": "The DFT code, with our own scripts for the figures over directions", "known_error": "In our tests on CdTe, ZnGeP₂, GaAs and ZnO, whose gaps in r²SCAN are under 1.5 eV, the largest entries were 1.2, 1.2, 1.35 and 3.2 times those measured with infrared light (ZnO's by Zu et al., arXiv:2304.14532), and a smaller entry was far rougher."}, "notes": ["The response has local fields but no excitons, and keeps r²SCAN's own gap, which is about 0.8 eV on its k-mesh, though a mesh can miss the band edges.", "d is half of χ⁽²⁾, in Voigt's notation with x, y and z along a, b and c. Symmetry, and Kleinman's at low frequency, gives the entries that aren't listed, and all change sign in the inverted crystal.", "A powder's d is Kurtz and Perry's root mean square over orientations, which ignores phase matching. The largest d is a size, without its sign.", "A direction in square brackets is a lattice vector's.", "The remaining notes are on the crystal's structure and ground state.", "r²SCAN+rVV10 puts Cu's and Ag's filled d levels too high, so such a compound's gap is typically 0.6 to 1.1 eV too narrow, and can close."], "structure": {"cell": {"a": 6.086}, "sites": [["Ag", "3c", 0, 0.5, 0.5], ["V", "1b", 0.5, 0.5, 0.5], ["Se", "4e", 0.2734, 0.2734, 0.2734]], "relaxed_in": "r²SCAN+rVV10", "starting_structure": "a calculated one, made by putting other elements into a structure from the Materials Project or the Crystallography Open Database and relaxing it with the learned potential PET-OMat"}, "values": {"powder_d_pm_per_V": 3.14, "largest_d_with_pump_and_harmonic_polarised_alike_pm_per_V": 4.28, "light_polarised_for_that_d": "along [111]", "d_pm_per_V": {"d14": 3.71}, "refractive_index": 2.497, "miller_ratio_pm_per_V": 0.022}, "ground_state": {"method": "r²SCAN+rVV10", "program": "dft", "energy_above_hull_meV_per_atom": 66, "magnetic_order": "none"}, "notes_on_the_results": {"notes": ["Miller's ratio is the powder's d over the cube of the mean linear susceptibility. The run bounds its own numerical error at 0.02 pm/V in an entry of d.", "The remaining notes are on the crystal's structure and ground state.", "The crystal's relaxation began in space group Cmm2 with 8 atoms in the primitive cell, and ended within 0.03 Å of the higher symmetry of space group P-43m."]}, "run_times": {"this_property": ["r²SCAN DFPT Raman tensors and χ⁽²⁾ with their ground state (8 atoms, 4×4×4 k-mesh, 5×5×5 k-mesh for the density and further k-points of its own for the field's response): 2.6 min on 16 vCPUs (AMD EPYC)."]}}